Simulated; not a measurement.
{"formula": "Cs2Li2SrBr6", "space_group": "C2/m", "property": "band gap", "method": {"name": "HSE06, without phonons or spin–orbit coupling, but for the values that name the coupling", "program": "dft"}, "notes": ["Coordinates of k are in the reciprocal axes of the conventional cell."], "structure": {"cell": {"a": 13.774, "b": 7.915, "c": 8.275, "beta": 117.2}, "sites": [["Cs", "4i", 0.2195, 0, 0.6883], ["Li", "4i", 0.4366, 0, 0.2623], ["Sr", "2a", 0, 0, 0], ["Br", "4i", 0.2437, 0, 0.1463], ["Br", "8j", 0.0432, 0.2512, 0.2989]], "relaxed_in": "r²SCAN+rVV10", "starting_structure": "a calculated one from the Alexandria database"}, "values": {"band_gap_eV": 5.5, "gap_type": "indirect, but nearly direct", "valence_top_at": "zone-boundary point k = (1, 0, 0)", "conduction_bottom_at": "Γ", "least_direct_gap_eV": 5.51, "least_direct_gap_at": "Γ", "band_gap_with_spin_orbit_eV": 5.47}, "ground_state": {"method": "r²SCAN+rVV10", "program": "dft", "energy_above_hull_meV_per_atom": 63, "band_gap_eV": 4.87, "magnetic_order": "none"}, "notes_on_the_results": {"notes": ["The gap with spin–orbit coupling is HSE06's, less the 0.03 eV that the coupling takes from the gap in r²SCAN on this structure."], "on_the_method": {"known_error": "In our tests on ten ionic halides to which it gave 4 to 6 eV, HSE06 was 1.1 to 2.6 eV narrower than the measured band gap."}}, "run_times": {"this_property": ["HSE06 single point with band energies (11 atoms, 16 k-points, bands at 3 k-points): 17 s on 16 vCPUs (Intel Xeon).", "r²SCAN single point, 2 runs (11 atoms): 10 s (3×3×3 k-mesh) and 23 s (120 k-points) on 4 vCPUs (Intel Xeon).", "r²SCAN single point with band energies (11 atoms, 3×3×3 k-mesh, bands at 76 k-points): 10 s on 16 vCPUs (Intel Xeon).", "r²SCAN single point with band energies (11 atoms, 3×3×3 k-mesh, bands at 20 k-points): 17 s on 4 vCPUs (Intel Xeon).", "r²SCAN+SOC single point with band energies (11 atoms, 3×3×3 k-mesh, with a search for the band edges over many further k-points): 18 s on 16 vCPUs (Intel Xeon).", "Together these used 15 vCPU-minutes.", "Of these, the runs added for a study of the band edges with spin–orbit coupling (methods run: r²SCAN, r²SCAN+SOC) used 11 vCPU-minutes.", "A calculation may also rest on runs that weren't added for it."]}}